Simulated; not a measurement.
{"formula": "Sr2PrSbO6", "space_group": "P2_1/c", "property": "lattice thermal conductivity", "of": {"temperature_K": 600}, "method": {"name": "the phonons' Boltzmann equation with three-phonon, four-phonon and isotope scattering, and wave-like tunnelling between branches, on forces from r²SCAN", "program": "Our DFT code, phono3py 4.13 and FourPhonon 1.3, with our own scripts for the force constants", "known_error": "In our test of r²SCAN near 300 K on 7 crystals with such strongly damped phonons, it was typically a factor of 1.4 from the measured value, and mostly too low."}, "notes": ["The crystal is taken as perfectly ordered, and any mixing of its elements on one kind of site, as in a solid solution, would usually lower the conductivity, and greatly if their masses differ widely.", "The conductivity is a mean over directions, for the perfect lattice as it is at 0 K, whether or not that survives to this temperature.", "The force constants were fitted to the forces in 70 randomly displaced supercells, with Born charges found by perturbation theory in our DFT code with r²SCAN.", "The strongest bonds set the cubic forces' share, which says little of a loosely held atom.", "The carriers' medians are weighted by the heat that each mode carries, and that of the free path needn't be the product of the other two. These medians follow whichever modes still carry the heat, so more scattering can raise them.", "Branches are counted from the lowest at each wavevector.", "The phonons' mesh has 315 wavevectors, and a listed mode's share of the heat is that of all its equivalent wavevectors together. The modes nearest Γ also stand for the longer waves that the mesh misses, so their shares, and those of the lowest frequencies, depend on the mesh. The four-phonon rates are sampled at random, so the lifetime and share of a mode that is scattered mostly that way can be far off.", "Tunnelling between branches is in the conductivity, and is left out of the shares of the heat and of the medians.", "The 4f levels of Pr, which scatter phonons and hold heat in a real crystal, are left out.", "Wavevectors q are in the reciprocal axes of the conventional cell.", "Our tests of these vibrations against measurement had no crystal with a partly filled 4f shell in the core.", "The values leave out spin–orbit coupling.", "The remaining notes are on the crystal's structure and ground state.", "Pr is calculated as trivalent, with its 4f electrons held in the core, so their moment and levels are left out. Its PAW file is pslibrary's, regenerated with an added f projector that was set by agreement with VASP.", "Pr's filled 4f level can really lie above the anions' bands, and narrow the gap greatly.", "The gap in r²SCAN is usually too narrow, unless a real 4f level lies inside it.", "The ground state's values with spin–orbit coupling are our DFT code's without it, plus the changes that VASP finds in r²SCAN, since our DFT code can't add it with our PAW files that hold 4f electrons in the core."], "caution": "Some of these results are doubtful; see the notes after them.", "structure": {"cell": {"a": 5.898, "b": 6.03, "c": 10.241, "beta": 124.74}, "sites": [["Sr", "4e", 0.2617, 0.0432, 0.7498], ["Pr", "2a", 0, 0, 0], ["Sb", "2d", 0.5, 0, 0.5], ["O", "4e", 0.1801, 0.0342, 0.2731], ["O", "4e", 0.2746, 0.6869, 0.0462], ["O", "4e", 0.3721, 0.2283, 0.0536]], "relaxed_in": "r²SCAN", "starting_structure": "a calculated one from the Open Quantum Materials Database"}, "values": {"conductivity_W_per_m_K": 1.5, "conductivity_by_axis_W_per_m_K": {"a": 1.5, "b": 1.4, "c": 1.4}, "principal_conductivities_W_per_m_K": [1.4, 1.4, 1.6], "isotopically_pure_conductivity_W_per_m_K": 1.5, "conductivity_in_100_nm_grains_W_per_m_K": 1.4, "conductivity_by_axis_within_one_100_nm_grain_W_per_m_K": {"a": 1.4, "b": 1.3, "c": 1.3}, "frequency_below_which_heat_is_carried_in_100_nm_grains_cm-1": {"50%": 63, "90%": 347}, "percent_of_heat_by_the_lowest_three_branches_in_100_nm_grains": 60, "lattice_thermal_diffusivity_mm2_per_s": 0.57, "isochoric_heat_capacity_MJ_per_m3_K": 2.62, "heat_carriers": {"median_free_path_nm": 9.3, "median_speed_km_per_s": 2.8, "median_lifetime_ps": 2.7, "percent_of_heat_capacity_that_carries_half_the_heat": 0.43}, "frequency_below_which_heat_is_carried_cm-1": {"50%": 56, "90%": 267}, "percent_of_heat_by_frequency_cm-1": {"0 to 100": 72, "100 to 200": 16, "200 to 300": 3, "300 to 400": 2, "400 to 500": 1, "500 to 600": 5, "over 600": 1}, "percent_of_heat_by_branch": {"1": 20, "2": 22, "3": 24, "4": 2, "5": 2, "6": 1, "7 to 60": 29}, "modes_that_carry_the_most_heat": [{"branch": 3, "at": "q = (1/9, 0, 0)", "equivalent_wavevectors": 2, "frequency_cm-1": 43, "speed_km_per_s": 5.4, "lifetime_ps": 7.9, "percent_of_heat": 3.8}, {"branch": 3, "at": "q = (0, 0, 1/5)", "equivalent_wavevectors": 2, "frequency_cm-1": 50, "speed_km_per_s": 6.1, "lifetime_ps": 6.0, "percent_of_heat": 3.8}, {"branch": 3, "at": "q = (1/9, 1/7, −1/5)", "equivalent_wavevectors": 4, "frequency_cm-1": 63, "speed_km_per_s": 5.5, "lifetime_ps": 3.5, "percent_of_heat": 3.2}, {"branch": 2, "at": "q = (0, 1/7, 0)", "equivalent_wavevectors": 2, "frequency_cm-1": 29, "speed_km_per_s": 3.6, "lifetime_ps": 12, "percent_of_heat": 3.0}, {"branch": 3, "at": "q = (0, 1/7, 1/5)", "equivalent_wavevectors": 4, "frequency_cm-1": 66, "speed_km_per_s": 5.5, "lifetime_ps": 3.2, "percent_of_heat": 2.9}, {"branch": 3, "at": "q = (1/9, 0, −1/5)", "equivalent_wavevectors": 2, "frequency_cm-1": 42, "speed_km_per_s": 5.7, "lifetime_ps": 5.4, "percent_of_heat": 2.7}, {"branch": 3, "at": "q = (0, 1/7, 0)", "equivalent_wavevectors": 2, "frequency_cm-1": 47, "speed_km_per_s": 5.6, "lifetime_ps": 4.3, "percent_of_heat": 2.7}, {"branch": 3, "at": "q = (1/9, 1/7, 0)", "equivalent_wavevectors": 4, "frequency_cm-1": 68, "speed_km_per_s": 5.7, "lifetime_ps": 2.5, "percent_of_heat": 2.5}], "heat_capacity_weighted_anharmonic_linewidth_percent_of_frequency": 7.2, "cubic_forces_at_classical_thermal_displacements_percent_of_harmonic": 21, "four_phonon_percent_of_heat_carrying_phonons_scattering": 20, "tunnelling_percent_of_conductivity": 39}, "ground_state": {"method": "r²SCAN", "program": "our DFT code", "energy_above_hull_meV_per_atom": 0, "magnetic_order_without_4f_moments": "none"}, "notes_on_the_results": {"notes": ["The direction of the lowest principal value lies 17° from c.", "The conductivity would be 17% higher without four-phonon scattering, and unchanged in the relaxation-time approximation.", "Our own correction for the longest sound waves, which phono3py's mesh samples poorly, gives 11% of the conductivity.", "The grains' walls are taken to scatter every phonon. The conductivity in grains includes 0.58 W/(m K) of tunnelling, which was calculated again with the walls' scattering added to the modes' widths. The values by axis within one grain include tunnelling.", "Tunnelling isn't calculated again for the mean values without four-phonon scattering and with one isotope of each element, but is held at 0.58 W/(m K).", "By the fitted force constants, the lowest optical mode at Γ is 82 cm⁻¹, with 38% of its kinetic energy on Pr, 36% on Sr, 13% on O and 13% on Sb; and the lowest mode of the waves that double the cell, at q = (1/2, 0, 0), is 46 cm⁻¹, with 44% of its kinetic energy on Sr, 36% on Pr and 20% on O. A mode can be low because its atoms are heavy, so these shares needn't show which atom is held most loosely.", "At 600 K its phonons are strongly damped. Heat then also shifts their frequencies, which is left out, and can change the value by a third or more.", "A separate calculation of its harmonic spectrum, by frozen waves, found no imaginary mode at its own wavevectors.", "The remaining notes are on the crystal's structure and ground state.", "Learned potentials relaxed some other structures of this formula and put them higher, and DFT didn't calculate them, so one may still be lower."]}, "run_times": {"this_property": ["Drawing of randomly displaced supercells: 2 s on 4 vCPUs (Intel Xeon).", "Our DFT code, r²SCAN single point, 58 runs: from 9 s (100 atoms, 2 k-points) to 26 s (100 atoms, 6 k-points) on 16 vCPUs (AMD EPYC), summing to 15 min.", "Our DFT code, r²SCAN single point, 16 runs: from 25 s to 33 s (both of those: 60 atoms, 4 k-points) on 4 vCPUs (AMD EPYC), summing to 8.2 min.", "Our DFT code, r²SCAN DFPT permittivity and Born charges with their ground state (20 atoms, 36 k-points, 144-point k-mesh for the field's response in a reduced basis): 3.3 min on 16 vCPUs (AMD EPYC).", "phono3py and FourPhonon, phonon Boltzmann transport with three-phonon scattering and randomly sampled four-phonon processes, after a fit of force constants to given forces (20 atoms, 315 three-phonon q-points): 5.1 min on 16 vCPUs (AMD EPYC).", "Together these used 6.7 vCPU-hours."]}}